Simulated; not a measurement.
{"formula": "RbNa2CeBr6", "space_group": "R3", "property": "refractive index and optical absorption", "method": {"name": "r²SCAN+U by independent particles, moved to HSE06's gap, without excitons, local fields, phonons or spin–orbit coupling", "program": "dft", "known_error": "We have no test on magnets, and in our tests on 54 other crystals with direct gaps over 1.2 eV, it missed the refractive index measured below the gap by 3% on average."}, "notes": ["Spin–orbit coupling, which is left out, splits a partly filled f shell, and may change the gap and this spectrum markedly.", "The onsets share the error of HSE06's gap. We have no test on such magnets, and in our tests on 44 magnetic insulators of 3d metals HSE06 missed the measured gap by 0.7 eV on average.", "Coordinates of k are in the reciprocal axes of the conventional cell.", "The remaining notes are on the crystal's structure and ground state.", "In our tests on UO₂, CeO₂ and CeF₃, the gap in r²SCAN+U was about 1 to 3 eV too narrow (against the measured gaps in Chen and Kaltsoyannis, J. Phys. Chem. C 126, 11426, 2022; Lukens et al., Chemical Science, 2023; and Itoh et al., Journal of Luminescence, 2009).", "r²SCAN+U can choose the wrong magnetic order, or give one to a crystal that really has none."], "caution": "Some of these results are doubtful; see the notes after them.", "structure": {"cell": {"a": 7.666, "c": 20.79}, "sites": [["Rb", "3a", 0, 0, 0], ["Na", "3a", 0, 0, 0.2031], ["Na", "3a", 0, 0, 0.7169], ["Ce", "3a", 0, 0, 0.5225], ["Br", "9b", 0.0059, 0.3409, 0.7871], ["Br", "9b", 0.0872, 0.7379, 0.2818]], "relaxed_in": "r²SCAN+U (U = 1 eV on Ce)", "starting_structure": "a calculated one from the Alexandria database"}, "values": {"refractive_index_at_long_wavelengths": 1.61, "electronic_permittivity": 2.59, "refractive_index_at_589_nm": 1.63, "refractive_index_at_589_nm_by_polarisation": {"across c": 1.63, "along c": 1.62}, "birefringence_at_long_wavelengths": 0.001, "birefringence_at_589_nm": 0.001, "abbe_number": 50, "onset_of_direct_absorption_at_1_per_μm_eV": 6.18, "onset_above_band_gap_eV": 1.33, "onset_of_direct_absorption_at_10_per_μm_eV": 7.09, "direct_absorption_at_589_nm_per_μm": 0, "efficiency_of_an_ideal_solar_cell_0.5_μm_thick_by_direct_absorption_percent": 0.0}, "ground_state": {"method": "r²SCAN+U", "program": "dft", "energy_above_hull_meV_per_atom": 33, "magnetic_order": "ferromagnetic", "kind_of_order_is_decided_in_this_method": false}, "notes_on_the_results": {"notes": ["Every transition is moved up by 2.70 eV, which makes the least direct gap 4.85 eV, as in HSE06. That is also its band gap.", "The transition across r²SCAN+U's least direct gap, at a point near k = (0.47, −0.34, 0.6), is forbidden or nearly so: its Kane energy 2|p|²/m is under 0.01 eV. No transition at that point up to 3.0 eV higher has a mean Kane energy of 1 eV.", "Direct absorption that is under 1 per μm, but can still matter in a thick piece, begins at the least direct gap of 4.85 eV.", "Up to 12 eV, the mean ε₂, smoothed by 0.1 eV, has peaks of 0.39 at 6.5 eV, 0.59 at 7.2 eV, 3.1 at 8.4 eV and 3.9 at 9.9 eV.", "The shift exceeds the gap that it corrects, so the strength of the absorption near the edge is uncertain. Where that absorption is strong, the index is uncertain too, even at long wavelengths. In a magnet one shift for all transitions is crude, and those within an ion's own shell, which colour many such crystals, are missing. r²SCAN+U misplaces the f levels of Ce, so the transitions from or to them are unreliable.", "The remaining notes are on the crystal's structure and ground state.", "The magnetic order is undecided, since the lowest states are too close to rank with confidence. The spins lie 7.7 Å or more apart and hardly couple, so they would be paramagnetic at all but the lowest temperatures."]}, "run_times": {"this_property": ["HSE06 single point with band energies (10 atoms, 25 k-points, bands at 4 k-points, spin-polarised): 2.3 min on 16 vCPUs (AMD EPYC).", "r²SCAN+U single point with independent-particle optics, 2 runs (10 atoms, 128 k-points, spin-polarised): 25 s (1 k-point for the optics, 33 empty bands) and 4.3 min (73 empty bands, k·p interpolation between the k-points) on 16 vCPUs.", "Together these used 1.9 vCPU-hours."]}}